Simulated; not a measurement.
{"formula": "MgCoF6", "space_group": "P-31c", "property": "magnetic ordering temperature, exchange couplings and magnons", "method": {"name": "r²SCAN+U (U = 2.3 eV on Co) fit to collinear orders' energies, with a classical Monte Carlo", "program": "The DFT code and UppASD 6.0.2", "known_error": "On oxides and fluorides with a U it was mostly too low, and came within a quarter of the measured ordering temperature for 7 of 9 in our first test but only 1 of 11 in a second, where it gave 0.1 to 2 times the measured one, and it was far too high for a ferromagnetic iodide."}, "notes": ["These values belong to the calculated collinear order, which may well not be the real one, and another order would have others.", "The couplings are from the energies of collinear orders, with the relaxed crystal held. 11 runs were made, in cells of up to 32 atoms. The k-meshes have 30 to 75 points.", "The model leaves out anisotropy, which can hold a collinear order against a small gain.", "The Curie–Weiss temperature is much rougher than an ordering temperature, and can have the wrong sign where couplings compete.", "A coupling's neighbours are the number of such pairs that an atom of its first site has, on average.", "With the same couplings, quantum spins S would have mean-field and Curie–Weiss temperatures (S + 1)/S times as large as these classical ones.", "With a U the couplings and magnons may still be too strong. Classical spins order too low, which can hide that in the temperature.", "The remaining notes are on the crystal's structure and ground state.", "In our tests on five chlorides and bromides, the gap in r²SCAN with a U was up to 1.5 eV too narrow. We have tested no fluoride, whose gap may be several eV too narrow.", "r²SCAN+U can choose the wrong magnetic order, or give one to a crystal that really has none."], "caution": "Some of these results are doubtful; see the notes after them.", "values": {"neel_temperature_K": null, "mean_field_temperature_K": null, "curie_weiss_temperature_K": -13, "model_keeps_the_order": false, "magnon_bandwidth_meV": null, "mean_spins_with_what_they_induce_μB": {"Co": 1.0}, "chief_couplings": [{"pair": "Co–Co", "distance_Å": 4.41, "neighbours": 2, "spins": "opposed", "J_meV": -1.39}, {"pair": "Co–Co", "distance_Å": 4.78, "neighbours": 6, "spins": "67% opposed", "J_meV": -0.09}, {"pair": "Co–Co", "distance_Å": 6.5, "neighbours": 6, "spins": "33% opposed", "J_meV": 0.01}, {"pair": "Co–Co", "distance_Å": 8.83, "neighbours": 2, "spins": "parallel", "J_meV": -0.01}]}, "structure": {"cell": {"a": 4.778, "c": 8.826}, "sites": [["Mg", "2c", "1/3", "2/3", 0.25], ["Co", "2b", 0, 0, 0], ["F", "12i", 0.0137, 0.3122, 0.1165]], "relaxed_in": "r²SCAN+U (U = 2.3 eV on Co)", "starting_structure": "a calculated one from the Alexandria database"}, "ground_state": {"method": "r²SCAN+U", "program": "dft", "energy_above_hull_meV_per_atom": 11, "magnetic_order": "antiferromagnetic"}, "notes_on_the_results": {"notes": ["They are fitted to E = −Σ J e·e over pairs of unit vectors, so a positive J favours parallel spins. There are 4 couplings, out to 8.8 Å, which take in those of longer bonds. The fit has no separate term for 2 bonds within that reach, the shortest at 6.50 Å, so their couplings are either missing or taken in by others. The fit misses the energies by 0.00 meV per spin, where those energies span 3.1 meV per spin.", "All of one atom's couplings add up to: Co +2.98 meV. In such a sum each counts as positive where it favours this order. In the model, parallel spins lie 3.1 meV per spin above this order, with the structure held.", "Cooled in UppASD, the model ends in a spiral or canted state, 0.05 meV per spin below this order. That gain is 3.3% of the cooled state's energy. In that state the Co–Co pairs at 4.78 Å that are parallel in this order have a mean cosine of −0.50, and the Co–Co pairs at 4.78 Å that are opposed in this order have a mean cosine of −0.50.", "In a classical Monte Carlo (UppASD) the cooled state orders at 4.0 K, against 12 K in mean field. Since that state isn't the collinear order that was calculated, neither of its temperatures is given as a value.", "The remaining notes are on the crystal's structure and ground state.", "The crystal lies 11 meV per atom above another structure of this formula, one from the Materials Project in space group R-3."]}, "run_times": {"this_property": ["r²SCAN+U single point, 9 runs (32 atoms, spin-polarised): from 10 s to 15 s (both of those: 48 k-points) on 16 vCPUs (AMD EPYC), summing to 1.8 min.", "r²SCAN+U single point, 2 runs (16 atoms, 75 k-points, spin-polarised): 10 to 11 s each on 4 vCPUs (AMD EPYC).", "UppASD, classical Heisenberg Monte Carlo temperature scan with the model's ground state (4 spins and 32 couplings per cell, supercells of some thousands of spins): 41 s on 16 vCPUs (AMD EPYC).", "Together these used 41 vCPU-minutes."]}}